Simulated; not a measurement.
{"title": "First ligand exchange, on Si(100)-(2×1), with one NH₂ and one H on each dimer, and every NH₂ on the same side of the row: Hf(NEtMe)₄ binds at N–H and loses NEtMe as HNEtMe", "sort": "first ligand exchange", "process": "Steps of this sort occur in a precursor's half-cycle of atomic layer deposition. These molecules and this surface are one of many combinations that were calculated for comparison, and need not be a working process.", "equation": "N–H* + Hf(NEtMe)₄ → N–Hf(NEtMe)₃* + HNEtMe", "notation": "A star marks what is bound to the surface. NEtMe is ethylmethylamido.", "surface": "Si(100)-(2×1), with one NH₂ and one H on each dimer, and every NH₂ on the same side of the row", "molecules": ["Hf(NEtMe)₄, tetrakis(ethylmethylamido)hafnium (TEMAH)", "HNEtMe, ethylmethylamine"], "series": [{"series": "on several surfaces: Hf(NEtMe)₄ binds at X–H and loses NEtMe as HNEtMe", "what_changes": "the surface", "here": "Si(100)-(2×1), with one NH₂ and one H on each dimer, and every NH₂ on the same side of the row"}, {"series": "on Si(100)-(2×1), with one NH₂ and one H on each dimer, and every NH₂ on the same side of the row: HfL₄ binds at N–H and loses L as HL", "what_changes": "the ligand L", "here": "NEtMe"}], "method": {"slab": "The slab was cut from the bulk crystal, with 7 atomic layers and an H-capped back. The lowest 2 layers and their H are held. The top's arrangement is the lowest in DFT of several that annealing with the learned potential PET-MAD-S proposed. The cell has r²SCAN+rVV10's own lattice constants. For this record DFT relaxed all but the 32 held atoms of the slab's 88 (Si₅₆N₄H₂₈), in a periodic cell of 10.87 by 10.87 Å at 90° (1.18 nm²) that is 30 Å high.", "dft": "Plane-wave PAW DFT in our DFT code, with a cutoff of 510 eV (around which the plane waves fade out), a 2×2 mesh of k-points shifted from Γ by 0.5 and 0.5 of a step, Gaussian smearing of 0.01 eV and a dipole correction. Each gas is one molecule in a box, at the same cutoff. Structures were converged on r²SCAN+rVV10's own forces, to 0.03 eV/Å unless a doubt says otherwise, by our optimiser, in which a learned potential only chooses the next point. Each energy is then a single point with a search for lower electronic states, magnetic ones included. The values in HSE06-D3(BJ), rev-vdW-DF2, RPBE and ωB97M-V are such single points on r²SCAN+rVV10's structures, and not those methods' own minima or saddles. RPBE has no dispersion term, so can put a state that dispersion binds, as it does a large adsorbed molecule, far too high.", "search": "Paths were searched with the potential PET-MAD (PET-MAD-S 1.6, learned from r²SCAN without spin), with D3(BJ) added. From 4 choices of reacting atoms it relaxed 268 poses with the bonds half made, tried to climb from 35 of them to saddles, and drove the bonds from 20 other starts, and found 50 paths, repeats included. The choices were of these sorts: at an NH₂ bonded to one Si, with that group's own hydrogen; at an NH₂ bonded to one Si, with that group's own hydrogen, from a start that also touches an NH₂ bonded to one Si. A second learned potential made 192 further searches for saddles and relaxed 200 poses of the adsorbed gas. 7 of the lowest paths were then tried in DFT. The record gives one that runs downhill from the gas if there is one, and otherwise the lowest, preferring those without side reactions. Each saddle has a negative curvature in DFT, and was followed down on both sides. A lower path, or another reaction altogether, may exist. Any barrier between the gas and the path's start wasn't searched for in DFT.", "zero_point_terms": "They are harmonic, from the vibrations of 16 atoms at and around the reacting bonds, with all the others held. Each is for r²SCAN+rVV10's own states, and needn't suit a method whose value is between others. None is given for a value whose free molecule isn't wholly among those atoms.", "warnings": "The optimiser's points go through the program's interface for dynamics, which can warn of a trajectory's energy whenever the search jumps to an unrelated structure. A real change of electronic state at a given structure shows against its single point, and is then listed as a doubt."}, "known_errors": ["This sort of step missed our check against measurements. Against 4 measured apparent activation energies, of silanes with silica's OH and of water with Al–CH₃, with zero-point terms added, r²SCAN+rVV10 was off by 0.27 eV on average (31% of their mean size), and too low in 2. On the same structures the error was 0.26 eV (30%) in HSE06-D3(BJ), 0.28 eV (33%) in rev-vdW-DF2, 0.48 eV (56%) in RPBE. Of 5 differences over 0.3 eV between those cases, r²SCAN+rVV10 had the right sign in 3, and was off by 0.45 eV (55%) on average. One reference was measured in supercritical CO₂, and one is our slope through two measured rates. No barrier of a metal precursor, or on a nitride, was checked. As a rough test of energies, one molecule's ligand exchanges in r²SCAN+rVV10 released this share of a whole cycle's measured heat, which includes the film's condensation: 72% for Al₂O₃.", "In 97 random steps of this kind, searched with one potential, a second search with twice the tries found a path more than 0.1 eV lower, or one with no barrier, in 16, where barriers averaged 0.9 eV. Three slower ones hadn't ended, and neither search can find a mechanism that wasn't among its routes.", "On our structures, mostly of non-metals, VASP's single points repeated 133 of r²SCAN+rVV10's barriers to 0.008 eV on average (1% of their mean size), and 159 reaction energies to 0.012 eV (1%). A finer k-mesh moved such values by under 0.01 eV on average (under 1%), and by 0.17 eV at most.", "Energies are electronic ones, extrapolated to no smearing, with no zero-point, thermal or entropy terms and no spin–orbit coupling. They hold for this slab and coverage, and the slab's size wasn't varied for this case."], "doubts": ["Some of these results are doubtful; see the notes after them."], "reacting_bonds": {"site_and_mechanism": "at an NH₂ bonded to one Si, with that group's own hydrogen", "bonds_to_form": ["H87–N92", "Hf89–N86"], "bonds_to_break": ["N86–H87"], "bonds_free_to_break_or_stay": ["Hf89–N92"]}, "outcome": "One saddle was found on the path. The path's largest rise is from the path's end to the products apart.", "values": [{"quantity": "barrier", "definition": "The energy of the saddle less that of the adsorbed complex. The path itself starts 0.07 eV above the latter, and no barrier between those two was calculated.", "eV": null}, {"quantity": "saddle's energy from the gas", "definition": "The energy of the saddle less that of the reactants apart. It's negative where the saddle lies below the gas's level.", "eV": null}, {"quantity": "reverse barrier", "definition": "The energy of the saddle less that of the path's end.", "eV": {"r²SCAN+rVV10": 0.55, "HSE06-D3(BJ)": 0.56, "rev-vdW-DF2": 0.5, "RPBE": 0.41, "ωB97M-V": 0.71}, "agreement": "The slab's 4 methods with dispersion span 0.21 eV, or 38% of r²SCAN+rVV10's value.", "zero_point_term_to_add_eV": {"r²SCAN+rVV10": -0.16}}, {"quantity": "largest rise", "definition": "Each method's own largest rise from one state to a later one, between the reactants and the products, among the states that it calculated. In r²SCAN+rVV10 it's from the path's end to the products apart. In HSE06-D3(BJ) and rev-vdW-DF2 it would be the barrier, and is left out.", "eV": {"r²SCAN+rVV10": 0.44, "HSE06-D3(BJ)": null, "rev-vdW-DF2": null, "RPBE": 1.57, "ωB97M-V": 0.54}, "agreement": "The slab's 2 methods with dispersion span 0.10 eV, or 23% of r²SCAN+rVV10's value."}, {"quantity": "adsorption energy", "definition": "The energy of the adsorbed complex less that of the reactants apart. It's negative where the gas binds, before it reacts. Only places near the reacting sites were searched.", "eV": {"r²SCAN+rVV10": -0.94, "HSE06-D3(BJ)": -1.05, "rev-vdW-DF2": -0.86, "RPBE": 0.82, "ωB97M-V": -1.07}, "agreement": "The slab's 4 methods with dispersion agree on the sign, and span 0.21 eV, or 22% of r²SCAN+rVV10's value. RPBE, without dispersion, has the opposite sign to r²SCAN+rVV10."}, {"quantity": "reaction energy", "definition": "The energy of the products apart less that of the reactants apart. It's negative where the step releases energy. The surface after was relaxed from this path's end, and may not be in its lowest form.", "eV": {"r²SCAN+rVV10": -0.66, "HSE06-D3(BJ)": -0.86, "rev-vdW-DF2": -0.64, "RPBE": 0.08, "ωB97M-V": -0.75}, "agreement": "The slab's 4 methods with dispersion agree on the sign, and span 0.22 eV, or 33% of r²SCAN+rVV10's value. RPBE, without dispersion, has the opposite sign to r²SCAN+rVV10."}, {"quantity": "reaction energy to the lowest product found", "definition": "The same equation's energy, to the lowest product of a separate search over sites and conformers, which a learned potential proposed and DFT relaxed. No path to that product was calculated. This case's series take this value. Its route or site, before it relaxed: at an NH₂ bonded to one Si, with that group's own hydrogen. In it N86 is bonded to H88, Si56 and Hf89; Hf89 is bonded to N128, N104, N116, N86 and N83. It's the lower of the two in r²SCAN+rVV10, but in RPBE the product of the plain reaction energy lies lower.", "eV": {"r²SCAN+rVV10": -0.87, "HSE06-D3(BJ)": -1.01, "rev-vdW-DF2": -0.8, "RPBE": 0.17, "ωB97M-V": -1.0}, "agreement": "The slab's 4 methods with dispersion agree on the sign, and span 0.21 eV, or 24% of r²SCAN+rVV10's value. RPBE, without dispersion, has the opposite sign to r²SCAN+rVV10."}, {"quantity": "reaction energy before anything leaves", "definition": "The energy of the path's end less that of the reactants apart.", "eV": {"r²SCAN+rVV10": -1.1, "HSE06-D3(BJ)": -1.22, "rev-vdW-DF2": -0.97, "RPBE": 1.15, "ωB97M-V": -1.29}, "agreement": "The slab's 4 methods with dispersion agree on the sign, and span 0.32 eV, or 29% of r²SCAN+rVV10's value. RPBE, without dispersion, has the opposite sign to r²SCAN+rVV10."}, {"quantity": "desorption energy of what leaves", "definition": "The energy of the products apart less that of the path's end. It includes the surface's relaxation afterwards, and no barrier to it was searched for.", "eV": {"r²SCAN+rVV10": 0.44, "HSE06-D3(BJ)": 0.36, "rev-vdW-DF2": 0.32, "RPBE": -1.08, "ωB97M-V": 0.54}, "agreement": "The slab's 4 methods with dispersion agree on the sign, and span 0.22 eV, or 50% of r²SCAN+rVV10's value. RPBE, without dispersion, has the opposite sign to r²SCAN+rVV10."}], "rate_constants": {"about": "log₁₀ of rates in s⁻¹ over one saddle at one site, by harmonic transition-state theory. Each takes its method's energies, and r²SCAN+rVV10's quantum vibrations of the atoms that the zero-point terms cover, with those under 50 cm⁻¹ raised to that. The spread is that of the methods with dispersion. It isn't the whole error, since tunnelling, other paths, anharmonic motion and the other atoms' entropy are left out. None is given where a barrier is too low for the theory, or from a molecule that the method binds by under 3kT. They haven't been checked against measurements, and aren't rates of growth or etching.", "tables": [{"of": "Backwards from the path's end over the saddle. The molecule can desorb instead, so this doesn't rank gases by how readily they react.", "rates": [{"celsius": 100, "log10_per_second": {"r²SCAN+rVV10": 7.6, "HSE06-D3(BJ)": 7.4, "rev-vdW-DF2": 8.3, "RPBE": null, "ωB97M-V": 5.4}, "spread_in_decades": 2.9}, {"celsius": 200, "log10_per_second": {"r²SCAN+rVV10": 8.7, "HSE06-D3(BJ)": 8.6, "rev-vdW-DF2": 9.3, "RPBE": null, "ωB97M-V": 7.0}, "spread_in_decades": 2.3}, {"celsius": 300, "log10_per_second": {"r²SCAN+rVV10": 9.5, "HSE06-D3(BJ)": 9.4, "rev-vdW-DF2": 10.0, "RPBE": null, "ωB97M-V": 8.1}, "spread_in_decades": 1.9}, {"celsius": 400, "log10_per_second": {"r²SCAN+rVV10": 10.1, "HSE06-D3(BJ)": 10.0, "rev-vdW-DF2": 10.4, "RPBE": null, "ωB97M-V": 8.8}, "spread_in_decades": 1.6}]}]}, "states": {"about": "All of these are r²SCAN+rVV10's, unless a key names another method. An atom's number is its place in the cell, and a bonded neighbour is any atom within about 1.3 times the sum of the covalent radii, which at a saddle can be a mere contact. Energies count from the surface before the step, with any arriving gas far away. An imaginary wavenumber is from DFT's curvature along a direction that the optimiser's model gave, so its size is a lower limit. Stiff vibrations are the harmonic ones above 1300 cm⁻¹, of the atoms around the reacting bonds alone. Bader's charges are left out where their basins were doubtful, and on a slab with covalent bonds between like atoms, where their signs can mislead. Löwdin's are on another scale, and are too positive by the electrons that their orbitals miss, as their mean shows. A slab's gap and edges are those of the whole thin slab at its k-points, surface states and underside included, so they aren't the material's own. Those points omit Γ, so they can overstate even the slab's gap, and serve only to compare states. Where a molecule has no bound empty level, its LUMO is a state of its box. The dipole is the whole cell's, and is positive where its positive end is on top.", "in_order": [{"state": "the surface before the step", "is": "a minimum", "lengths_Å": {"N86–H87": 1.01}, "stiff_vibrations_per_cm": [1576, 3503, 3593], "bonded_neighbours_Å": {"N86": "H88 1.01, H87 1.01, Si56 1.74", "H87": "N86 1.01"}, "loewdin_charges_e": {"N86": -0.86, "H87": 0.33, "mean of all atoms": 0.04}, "gap_eV": {"r²SCAN+rVV10": 1.51, "HSE06-D3(BJ)": 1.96}, "band_edges_from_the_vacuum_eV": {"r²SCAN+rVV10": {"highest_filled": -4.52, "lowest_empty": -3.01}, "HSE06-D3(BJ)": {"highest_filled": -4.82, "lowest_empty": -2.85}}, "dipole_e_Å": 0.43}, {"state": "the arriving gas", "is": "a molecule of HfC₁₂H₃₂N₄", "lengths_Å": {"Hf89–N92": 2.04}, "bonded_neighbours_Å": {"Hf89": "N104 2.03, N92 2.04, N128 2.05, N116 2.05", "N92": "C93 1.45, C91 1.45, Hf89 2.04"}, "loewdin_charges_e": {"Hf89": 1.3, "N92": -0.44, "mean of all atoms": 0.03}, "homo_lumo_gap_eV": {"r²SCAN+rVV10": 4.32, "HSE06-D3(BJ)": 4.77}}, {"state": "the adsorbed complex", "is": "a minimum off the path, the lowest that was found with the gas whole, which may lie at another site", "energy_eV": -0.94, "lengths_Å": {"Hf89–N92": 2.08, "Hf89–N86": 2.72, "Hf89–H88": 2.81}, "bonded_neighbours_Å": {"N86": "H88 1.02, H87 1.03, Si56 1.79, Hf89 2.72", "H88": "N86 1.02", "Hf89": "N116 2.04, N128 2.06, N104 2.06, N92 2.08, N86 2.72", "N92": "C91 1.46, C93 1.46, Hf89 2.08"}, "loewdin_charges_e": {"N86": -0.82, "H88": 0.32, "Hf89": 1.29, "N92": -0.46, "mean of all atoms": 0.03}, "gap_eV": {"r²SCAN+rVV10": 1.21, "HSE06-D3(BJ)": 1.94}, "dipole_e_Å": 0.18}, {"state": "the path's start", "is": "a minimum", "energy_eV": -0.87, "lengths_Å": {"H87–N92": 2.2, "Hf89–N86": 2.74, "N86–H87": 1.03, "Hf89–N92": 2.07}}, {"state": "the saddle", "is": "a saddle", "energy_eV": -0.55, "lengths_Å": {"H87–N92": 1.35, "Hf89–N86": 2.43, "N86–H87": 1.27, "Hf89–N92": 2.24}, "angles_deg": {"N86–H87–N92": 154, "Hf89–N92–H87": 73, "H87–N86–Hf89": 67, "N92–Hf89–N86": 66}, "imaginary_wavenumber_per_cm": 1107, "bonded_neighbours_Å": {"N86": "H88 1.03, H87 1.27, Si56 1.75, Hf89 2.43", "H87": "N86 1.27, N92 1.35, Hf89 2.25", "Hf89": "N104 2.01, N116 2.05, N128 2.05, N92 2.24, N86 2.43, H87 2.25", "N92": "H87 1.35, C93 1.45, C91 1.46, Hf89 2.24"}, "loewdin_charges_e": {"N86": -0.9, "H87": 0.28, "Hf89": 1.33, "N92": -0.43, "mean of all atoms": 0.03}, "gap_eV": {"r²SCAN+rVV10": 1.54, "HSE06-D3(BJ)": 1.99}, "dipole_e_Å": 0.63}, {"state": "the path's end", "is": "a minimum", "energy_eV": -1.1, "lengths_Å": {"H87–N92": 1.02, "Hf89–N86": 2.2, "N86–H87": 2.2, "Hf89–N92": 2.42}, "bonded_neighbours_Å": {"N86": "H88 1.02, Si56 1.72, Hf89 2.20", "H87": "N92 1.02", "Hf89": "N104 2.02, N116 2.05, N128 2.10, N86 2.20, N92 2.42", "N92": "H87 1.02, C93 1.47, C91 1.48, Hf89 2.42"}, "loewdin_charges_e": {"N86": -0.95, "H87": 0.31, "Hf89": 1.33, "N92": -0.35, "mean of all atoms": 0.03}, "gap_eV": {"r²SCAN+rVV10": 1.52, "HSE06-D3(BJ)": 1.97}, "dipole_e_Å": 0.66}, {"state": "the surface after the step", "is": "a minimum", "lengths_Å": {"Hf89–N86": 2.07}, "stiff_vibrations_per_cm": [3350], "bonded_neighbours_Å": {"N86": "H88 1.03, Si56 1.72, Hf89 2.07", "Hf89": "N104 2.02, N128 2.03, N116 2.04, N86 2.07"}, "loewdin_charges_e": {"N86": -0.92, "Hf89": 1.32, "mean of all atoms": 0.04}, "gap_eV": {"r²SCAN+rVV10": 1.52, "HSE06-D3(BJ)": 1.97}, "band_edges_from_the_vacuum_eV": {"r²SCAN+rVV10": {"highest_filled": -4.12, "lowest_empty": -2.59}, "HSE06-D3(BJ)": {"highest_filled": -4.41, "lowest_empty": -2.44}}, "dipole_e_Å": 0.72}, {"state": "the leaving gas", "is": "a molecule of C₃H₉N", "lengths_Å": {"H87–N92": 1.01}, "bonded_neighbours_Å": {"H87": "N92 1.01", "N92": "H87 1.01, C93 1.45, C91 1.45"}, "loewdin_charges_e": {"H87": 0.3, "N92": -0.41, "mean of all atoms": 0.04}, "homo_lumo_gap_eV": {"r²SCAN+rVV10": 5.15, "HSE06-D3(BJ)": 5.6}}]}, "structures": {"about": "Positions in Å of the reacting groups and the atoms that hold them, with the vacuum along +z. The slab is periodic in its plane, so two bonded atoms may be printed a cell apart. The minima and saddles are r²SCAN+rVV10's.", "the path's start": "Si56 0.58 2.19 15.01; N86 0.47 2.60 16.75; H87 1.05 1.94 17.27; H88 0.89 3.52 16.92; Hf89 -0.60 2.30 19.25; C90 1.70 -0.64 20.90; C91 1.80 0.51 19.90; N92 0.65 0.66 19.02; C93 0.39 -0.50 18.20; H94 0.83 -0.52 21.55; H95 1.61 -1.60 20.39; H96 2.60 -0.68 21.52; H97 2.71 0.38 19.30; H98 1.93 1.45 20.46; H99 -0.27 -0.24 17.36; H100 1.32 -0.91 17.77; H101 -0.10 -1.32 18.74; C102 -0.46 6.25 18.28; C103 -0.76 5.24 19.39; N104 0.20 4.16 19.50; C105 1.49 4.58 20.00; H106 -0.40 5.76 17.31; H107 0.49 6.77 18.46; H108 -1.24 7.01 18.22; H109 -0.84 5.78 20.35; H110 -1.76 4.81 19.20; H111 1.99 5.29 19.34; H112 2.15 3.72 20.12; H113 1.40 5.06 20.99; C114 -4.36 2.70 19.89; C115 -3.68 1.68 18.98; N116 -2.46 2.18 18.34; C117 -2.76 3.05 17.22; H118 -4.64 3.60 19.34; H119 -3.69 2.98 20.70; H120 -5.27 2.27 20.32; H121 -3.43 0.79 19.56; H122 -4.38 1.35 18.20; H123 -1.85 3.54 16.85; H124 -3.47 3.85 17.49; H125 -3.21 2.50 16.38; C126 0.03 2.77 23.23; C127 -1.15 2.94 22.27; N128 -1.16 1.97 21.19; C129 -1.66 0.68 21.61; H130 -0.01 3.50 24.04; H131 0.97 2.92 22.68; H132 0.05 1.78 23.67; H133 -1.13 3.95 21.85; H134 -2.09 2.86 22.84; H135 -2.72 0.73 21.88; H136 -1.12 0.28 22.47; H137 -1.56 -0.05 20.80", "the saddle": "Si56 0.57 2.20 15.06; N86 0.45 2.63 16.75; H87 0.93 1.68 17.45; H88 1.03 3.46 16.88; Hf89 -0.57 2.44 18.94; C90 2.50 0.66 20.57; C91 2.36 1.09 19.11; N92 1.02 0.91 18.55; C93 0.68 -0.48 18.31; H94 1.79 1.20 21.20; H95 2.30 -0.41 20.69; H96 3.51 0.85 20.93; H97 3.08 0.54 18.50; H98 2.63 2.15 19.01; H99 -0.27 -0.55 17.78; H100 1.44 -0.98 17.69; H101 0.58 -1.06 19.24; C102 -0.65 6.54 18.25; C103 -1.13 5.47 19.23; N104 -0.21 4.37 19.40; C105 1.02 4.71 20.08; H106 -0.49 6.09 17.27; H107 0.29 7.00 18.58; H108 -1.39 7.33 18.14; H109 -1.33 5.94 20.21; H110 -2.09 5.08 18.88; H111 1.67 5.37 19.50; H112 1.60 3.80 20.30; H113 0.82 5.20 21.05; C114 -4.33 2.83 19.76; C115 -3.65 1.74 18.94; N116 -2.47 2.20 18.22; C117 -2.83 2.94 17.02; H118 -4.63 3.67 19.13; H119 -3.64 3.20 20.53; H120 -5.22 2.45 20.25; H121 -3.36 0.92 19.61; H122 -4.37 1.32 18.22; H123 -1.94 3.41 16.57; H124 -3.55 3.74 17.23; H125 -3.28 2.28 16.26; C126 -0.09 2.49 23.11; C127 -1.17 2.63 22.04; N128 -0.96 1.81 20.86; C129 -1.16 0.40 21.13; H130 -0.33 3.12 23.98; H131 0.88 2.80 22.73; H132 -0.01 1.46 23.47; H133 -1.22 3.68 21.73; H134 -2.15 2.39 22.49; H135 -2.11 0.23 21.67; H136 -0.36 -0.04 21.74; H137 -1.21 -0.17 20.20", "the path's end": "Si56 0.54 2.23 15.09; N86 0.30 2.74 16.71; H87 1.16 0.83 17.41; H88 0.84 3.60 16.84; Hf89 -0.53 2.37 18.71; C90 2.53 0.74 20.45; C91 2.40 1.01 18.96; N92 1.09 0.60 18.40; C93 0.88 -0.85 18.48; H94 1.67 1.15 20.99; H95 2.59 -0.32 20.66; H96 3.44 1.20 20.83; H97 3.20 0.50 18.41; H98 2.52 2.08 18.74; H99 -0.06 -1.10 17.99; H100 1.69 -1.39 17.98; H101 0.82 -1.17 19.52; C102 -0.56 6.47 18.29; C103 -1.08 5.39 19.23; N104 -0.19 4.25 19.37; C105 1.02 4.54 20.11; H106 -0.41 6.06 17.29; H107 0.39 6.89 18.64; H108 -1.27 7.29 18.20; H109 -1.28 5.83 20.22; H110 -2.04 5.03 18.84; H111 1.70 5.23 19.59; H112 1.58 3.62 20.30; H113 0.79 4.98 21.10; C114 -4.28 2.97 19.67; C115 -3.62 1.83 18.90; N116 -2.48 2.26 18.10; C117 -2.92 2.90 16.87; H118 -4.63 3.76 19.00; H119 -3.57 3.41 20.38; H120 -5.15 2.61 20.24; H121 -3.30 1.07 19.61; H122 -4.37 1.36 18.24; H123 -2.07 3.30 16.33; H124 -3.62 3.72 17.07; H125 -3.45 2.18 16.22; C126 -0.20 2.11 22.95; C127 -1.19 2.32 21.80; N128 -0.91 1.54 20.60; C129 -1.15 0.13 20.84; H130 -0.51 2.69 23.82; H131 0.80 2.43 22.67; H132 -0.16 1.06 23.26; H133 -1.19 3.38 21.53; H134 -2.20 2.08 22.16; H135 -2.08 -0.02 21.41; H136 -0.35 -0.38 21.40; H137 -1.28 -0.41 19.90"}, "notes_on_the_results": {"doubts": ["In the saddle the molecule comes within 2.7 Å of its periodic image, so the values are those of a crowded layer."]}, "run_times": ["search for the step's paths with the learned potential PET-MAD and D3(BJ) (137 atoms): 13,469 s on 16 vCPUs (AMD EPYC).", "first guesses at the step's saddles with the learned potential PET-MAD and D3(BJ) (137 atoms): 963 s on 16 vCPUs (AMD EPYC).", "searches for saddles and their ends with a learned potential, and not DFT, 3 runs (137 atoms): 34 to 191 s each on one shared H100.", "turning groups about their bonds, with no energies: 3 s on 4 vCPUs (AMD EPYC).", "relaxations with a learned potential, and not DFT, 2 runs (124 to 137 atoms): 29 to 39 s each on one shared H100.", "checks of the proposed structures with the learned potential PET-MAD and D3(BJ), 2 runs (137 atoms): 156 to 639 s each on 8 vCPUs (AMD EPYC).", "r²SCAN+rVV10 relaxation in our DFT code, with the learned potential PET-MAD choosing the steps, 10 runs (88 to 137 atoms): 33 to 435 s each on 16 vCPUs (AMD EPYC, Intel Xeon).", "r²SCAN+rVV10 single point in our DFT code, with a search for lower electronic states, 13 runs (88 to 137 atoms): 103 to 222 s each on 16 vCPUs (AMD EPYC, Intel Xeon).", "r²SCAN+rVV10 relaxation of a molecule in our DFT code, with the learned potential PET-MAD choosing the steps (49 atoms): 59 s on 16 vCPUs (AMD EPYC).", "r²SCAN+rVV10 single point of a molecule in our DFT code, with a search for lower electronic states (49 atoms): 69 s on 16 vCPUs (AMD EPYC).", "r²SCAN+rVV10 search for saddles and their ends in our DFT code, with the learned potential PET-MAD choosing the steps (137 atoms): 1,945 s on 16 vCPUs (AMD EPYC).", "search for the lowest product with the learned potential PET-MAD and D3(BJ) (137 atoms): 984 s on 16 vCPUs (AMD EPYC).", "r²SCAN+rVV10 relaxation of a molecule in our DFT code, with the learned potential PET-MAD choosing the steps, 2 runs (13 atoms): 37 to 75 s each on 8 vCPUs (AMD EPYC, Intel Xeon).", "r²SCAN+rVV10 single point of a molecule in our DFT code, with a search for lower electronic states, 2 runs (13 atoms): 26 to 65 s each on 8 vCPUs (AMD EPYC, Intel Xeon).", "rev-vdW-DF2 single point in our DFT code, with a search for lower electronic states, 2 runs (88 to 124 atoms): 64 to 107 s each on 16 vCPUs (Intel Xeon).", "RPBE single point in our DFT code, with a search for lower electronic states, 2 runs (88 to 124 atoms): 37 to 64 s each on 16 vCPUs (AMD EPYC).", "HSE06-D3(BJ) single point in our DFT code, with a search for lower electronic states, 2 runs (88 to 124 atoms): 18 to 22 s each on one H200.", "ωB97M-V single point in our DFT code, with a search for lower electronic states, 2 runs (88 to 124 atoms): 33 to 54 s each on one H200.", "rev-vdW-DF2 single point of a molecule in our DFT code, with a search for lower electronic states (49 atoms): 48 s on 16 vCPUs (AMD EPYC).", "RPBE single point of a molecule in our DFT code, with a search for lower electronic states (49 atoms): 21 s on 16 vCPUs (AMD EPYC).", "HSE06-D3(BJ) single point of a molecule in our DFT code, with a search for lower electronic states (49 atoms): 12 s on one H200.", "ωB97M-V single point of a molecule in our DFT code, with a search for lower electronic states (49 atoms): 19 s on one H200.", "rev-vdW-DF2 single point of a molecule in our DFT code, with a search for lower electronic states (13 atoms): 26 s on 8 vCPUs (AMD EPYC).", "RPBE single point of a molecule in our DFT code, with a search for lower electronic states (13 atoms): 23 s on 8 vCPUs (Intel Xeon).", "HSE06-D3(BJ) single point of a molecule in our DFT code, with a search for lower electronic states (13 atoms): 30 s on 8 vCPUs (AMD EPYC).", "ωB97M-V single point of a molecule in our DFT code, with a search for lower electronic states (13 atoms): 77 s on 8 vCPUs (AMD EPYC).", "rev-vdW-DF2 single points on 4 structures in our DFT code, with a search for lower electronic states (137 atoms): 362 s on 16 vCPUs (AMD EPYC).", "RPBE single points on 4 structures in our DFT code, with a search for lower electronic states (137 atoms): 427 s on 16 vCPUs (Intel Xeon).", "HSE06-D3(BJ) single points on 4 structures in our DFT code, with a search for lower electronic states (137 atoms): 111 s on one H200.", "ωB97M-V single points on 4 structures in our DFT code, with a search for lower electronic states (137 atoms): 245 s on one H200.", "r²SCAN+rVV10 force constants by finite differences in our DFT code, 6 runs (49 to 137 atoms): 227 to 1,487 s each on 16 vCPUs (AMD EPYC).", "r²SCAN+rVV10 force constants by finite differences in our DFT code (13 atoms): 198 s on 8 vCPUs (AMD EPYC)."]}